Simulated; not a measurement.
{"formula": "BaB6", "space_group": "Pm-3m", "property": "relaxed structure and ground state", "method": {"name": "r²SCAN", "program": "dft", "in_general": "The crystal is relaxed with density functional theory in a plane-wave PAW code, using r²SCAN, a meta-GGA functional, with spin. DFT starts from a learned potential's guess (PET-MAD or PET-OMat) where that lies near the starting structure, and from the starting structure too where the guess goes far. A few collinear magnetic orders are tried wherever a moment survives, and the relaxation keeps the starting symmetry unless such an order lowers it. All this is at 0 K, for perfectly ordered crystals, without zero-point energy, spin–orbit coupling, a Hubbard U or long-range dispersion forces."}, "values": {"volume_Å3_per_atom": 11.1, "density_g_per_cm3": 4.32, "formation_energy_eV_per_atom": -0.503, "cohesive_energy_eV_per_atom": 6.1, "band_gap_eV": 0.0, "magnetic_order": "none"}, "structure": {"cell": {"a": 4.268}, "sites": [["Ba", "1a", 0, 0, 0], ["B", "6f", 0.2058, 0.5, 0.5]], "relaxed_in": "r²SCAN", "starting_structure": "a measured one from the Crystallography Open Database", "before_relaxation": {"space_group": "Pm-3m", "cell": {"a": 4.268}, "sites": [["Ba", "1a", 0, 0, 0], ["B", "6f", 0.207, 0.5, 0.5]]}}, "measured": ["Measured at an unlisted temperature: a = 4.268 Å (Comptes Rendus Hebdomadaires des Seances de l'Academie des Sciences 234, 2621, 1952; COD 1009052). The relaxed volume is the same. In the measured cell, the relaxed fractional coordinates put every atom within 0.01 Å of its measured place."], "notes_on_the_results": {"notes": ["Relaxed BaB₆: space group Pm-3m, 7 atoms in the primitive cell, 11.10 Å³ per atom, 4.32 g/cm³", "Neighbours: Ba has 24 B at 3.14 Å. B has 5 B (1 at 1.76 and 4 at 1.78 Å) and 4 Ba at 3.14 Å.", "Formation energy: −0.503 eV per atom, from bcc Ba (space group Im-3m) and α-rhombohedral B (space group R-3m).", "Magnetism: no moments survive from a start with parallel spins.", "Band gap (r²SCAN): none, or under 0.05 eV, as the valence and conduction bands touch or nearly do. They are at most 0.03 eV apart, and the search goes no further. The density of states at the Fermi level, averaged over about 0.1 eV, is under 0.02 per eV per atom."]}, "run_times": {"this_calculation": ["r²SCAN single point, 4 runs (7 atoms): from 2 s (128 k-points, light settings) to 7 s (108 k-points, spin-polarised) on 4 vCPUs (Intel Xeon), summing to 15 s.", "r²SCAN relaxation, 2 runs (7 atoms, 4 steps): 7 s (500 k-points) and 13 s (256 k-points) on 4 vCPUs (Intel Xeon).", "r²SCAN single point with band energies, 4 runs (7 atoms, 250 k-points): from 3 s (bands at 10 k-points) to 8 s (bands at 339 k-points) on 4 vCPUs (Intel Xeon), summing to 21 s.", "Together these used 3.7 vCPU-minutes."]}}